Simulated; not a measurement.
{"formula": "Hf2MoCo3", "space_group": "P6_3/mmc", "property": "altermagnetism and spin splitting", "method": {"name": "r²SCAN", "program": "dft", "known_error": "Its classing of a given order agreed with a second analysis for all 137 antiferromagnets in our tests, so it is as sure as the calculated order and structure."}, "notes": ["In the calculated order, spins are parallel out to 2.42 Å, and opposed in 2/3 of the Co–Co pairs at 2.61 Å. The real crystal's pattern can be another.", "The values leave out spin–orbit coupling.", "The remaining notes are on the crystal's structure and ground state.", "r²SCAN puts the magnetic metals Cr, Fe and Co too low in energy beside many of their compounds, so one that has been made can seem unstable, most of all where that element is among its competing phases.", "r²SCAN can give a metal moments that are too large, or that the real one lacks, and can choose the wrong order."], "caution": "The crystal's structure or ground state is in some doubt; see the notes after the results.", "structure": {"cell": {"a": 5.033, "c": 8.07}, "sites": [["Hf", "4f", "1/3", "2/3", 0.0609], ["Mo", "2a", 0, 0, 0], ["Co", "6h", 0.8272, 0.6544, 0.25]], "relaxed_in": "r²SCAN", "starting_structure": "a calculated one, made by putting other elements into a structure from the Materials Project or the Crystallography Open Database and relaxing it with the learned potential PET-OMat"}, "values": {"is_altermagnet": false, "largest_spin_moment_within_a_sphere_μB": 1.47, "best_other_order_less_best_altermagnet_meV_per_magnetic_atom": -31}, "ground_state": {"method": "r²SCAN", "program": "dft", "energy_above_hull_meV_per_atom": 95, "magnetic_order": "antiferromagnetic"}, "notes_on_the_results": {"notes": ["It isn't an altermagnet, since a translation takes one spin's atoms to the other's, which makes the two spins' bands the same at every k-point. Of the orders that were searched, the best altermagnet lies 31 meV per Co higher. That compares the best order of each sort on the structure and k-points of the search's rougher runs, and so leaves out what each gains by relaxing.", "The remaining notes are on the crystal's structure and ground state.", "In its magnetic order, a distortion strains the crystal by up to 1.3% and shifts atoms by up to 0.04 Å, which is averaged out in the structure that is given."]}}